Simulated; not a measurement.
{"formula": "TiIr6Zn5", "space_group": "Cmmm", "property": "Mössbauer parameters", "of": {"nucleus": "193Ir"}, "method": {"name": "r²SCAN", "program": "dft", "known_error": "These runs use's own PAW data, which differ from the ground state's."}, "notes": ["Spin–orbit coupling is left out, which can move the gradients at and beside Ir. In our tests it moved some heavy elements' by next to nothing, and Bi's in Bi₂Se₃ by over half."], "caution": "Some of these results are doubtful; see the notes after them.", "structure": {"cell": {"a": 4.26, "b": 12.753, "c": 6.048}, "sites": [["Ti", "2a", 0, 0, 0], ["Ir", "4l", 0, 0.5, 0.2518], ["Ir", "8n", 0, 0.1674, 0.2504], ["Zn", "2d", 0, 0, 0.5], ["Zn", "4i", 0, 0.3339, 0], ["Zn", "4j", 0, 0.3342, 0.5]], "relaxed_in": "r²SCAN", "starting_structure": "a guess, made by putting other elements into a known structure and scaling its cell"}, "values": {"sites": {"Ir1": {"isomer_shift_mm_per_s": -0.56, "quadrupole_splitting_mm_per_s": -0.79, "Vzz_1e21_V_per_m2": -4.93, "asymmetry": 0.53, "Vzz_axis": "along b"}, "Ir2": {"isomer_shift_mm_per_s": -0.84, "quadrupole_splitting_mm_per_s": 0.57, "Vzz_1e21_V_per_m2": 3.59, "asymmetry": 0.4, "Vzz_axis": "at 22° to its shortest bond (to Zn)"}}, "mean_isomer_shift_mm_per_s": -0.75}, "ground_state": {"method": "r²SCAN", "program": "dft", "energy_above_hull_meV_per_atom": 42, "magnetic_order": "none"}, "notes_on_the_results": {"notes": ["The parameters are for atoms at rest. Velocities are for the γ ray of 73 keV. The splitting has the sign of eQVzz, for the ground level's tabulated quadrupole moment Q of +751 mb (Stone, IAEA, INDC(NDS)-0833, 2021). A site's number counts its element's sites in the structure's order.", "At Ir1, a coarser mesh of k-points changes the quadrupole splitting by 0.07 mm/s.", "By Löwdin's projections in the DFT code, Ir1's d orbitals hold 8.33 electrons, and dxy + dx²−y² − (dxz + dyz)/2 − dz² is −0.09, with z along the axis of Vzz; Ir2's d orbitals hold 8.36 electrons, and dxy + dx²−y² − (dxz + dyz)/2 − dz² is +0.07, with z along the axis of Vzz. These counts move charge from anions to cations, so they compare only between sites with like neighbours, and to about 0.03 electron. A positive imbalance makes Vzz more positive, but uneven p orbitals, which aren't counted, often outweigh it.", "The isomer shift is against Ir metal, from the density at the nucleus by a straight line that is fitted to the measured shifts of 7 sites. So few sites make the known error itself unsure, and five of them are complex ions, which we calculated in salts of our own choice."]}, "run_times": {"this_property": ["r²SCAN single point with electric field gradients (12 atoms, 1,152 k-points): 50 s on 4 vCPUs (Intel Xeon).", "r²SCAN single point with electric field gradients on a coarser k-mesh as a check (12 atoms, 540 k-points): 30 s on 4 vCPUs (Intel Xeon).", "r²SCAN single point (12 atoms, 540 k-points): 28 s on 4 vCPUs (AMD EPYC).", "Together these used 7.2 vCPU-minutes."]}}